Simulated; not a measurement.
{"formula": "NaMgF3", "space_group": "Pm-3m", "property": "effective masses", "method": {"name": "r²SCAN without spin–orbit coupling or phonons, as the bare bands' conductivity masses, averaged over each edge's carriers at 300 K", "program": "The DFT code and BoltzTraP2 26.3.1", "known_error": "We have no test on bands as narrow as its holes', whose masses depend strongly on the functional, and whose real carriers often hop as small polarons, while in our tests the electrons' masses of 12 semiconductors were 8% off HSE06's."}, "notes": ["The distance to the next band is the least at one k-point, among the states within 0.1 eV of the edge.", "The remaining notes are on the crystal's structure and ground state.", "A real form can lie above another if it is made at high pressure or temperature. DFT can also misrank two forms, as r²SCAN puts rutile above anatase, and hcp Co above bcc.", "The gap of a halide in r²SCAN is typically 25 to 35% too narrow, by our tests."], "structure": {"cell": {"a": 3.887}, "sites": [["Na", "1a", 0, 0, 0], ["Mg", "1b", 0.5, 0.5, 0.5], ["F", "3c", 0, 0.5, 0.5]], "relaxed_in": "r²SCAN", "starting_structure": "a calculated one from the Materials Project"}, "values": {"electron_mass_mₑ": 0.56, "electron_density_of_states_mass_mₑ": 0.56, "effective_density_of_conduction_states_at_300_K_per_cm3": 1.1e+19, "conduction_bottom_at": "Γ", "distance_to_the_next_conduction_band_eV": "over 5", "hole_mass_mₑ": 3.5, "hole_density_of_states_mass_mₑ": 15, "effective_density_of_valence_states_at_300_K_per_cm3": 1.4e+21, "valence_top_at": "R", "distance_to_the_next_valence_band_eV": 0.0}, "ground_state": {"method": "r²SCAN", "program": "dft", "energy_above_hull_meV_per_atom": 50, "magnetic_order": "none"}, "notes_on_the_results": {"notes": ["Electrons, whose edge lies at Γ: 0.56 mₑ in all directions. Their density-of-states mass, with all bands and valleys, is 0.56 mₑ. At the edge's own wavevector, the next band lies 7.52 eV higher. Among the states within 0.1 eV of the edge, that vertical distance falls to about 7.22 eV.", "Three bands meet at the valence top, to within 5 meV.", "The remaining notes are on the crystal's structure and ground state.", "The crystal lies 50 meV per atom above another structure of this formula, a measured one (COD 9010943) in space group Pnma."]}, "run_times": {"this_property": ["r²SCAN single point with band energies, 6 runs (5 atoms, 256 k-points): from 4 s (bands at 44 k-points) to 9 s (bands at 320 k-points) on 4 vCPUs (AMD EPYC), summing to 34 s.", "BoltzTraP2, band interpolation and Boltzmann transport (5 atoms, 4 bands, 268 irreducible k-points): 7 s on 4 vCPUs (AMD EPYC).", "Together these used 2.7 vCPU-minutes."]}}